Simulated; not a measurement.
{"material": "amorphous Ta₅₉Nb₂₃Al₁₈", "family": "amorphous metals", "design": {"base": "Ta", "second": "Nb", "second_percent": 23, "third": "Al", "third_percent": 18, "fourth": null, "fourth_percent": 0}, "nominal_atomic_percent": {"Al": 18.0, "Nb": 23.0, "Ta": 59.0}, "method": "One cell of this glass, which learned potentials quenched from the melt and DFT then relaxed. One cell's values scatter about the glass's. So fast a quench leaves more disorder than a real glass has, and the composition may really crystallise or unmix. VASP then calculated the cells in r²SCAN at one k-point, without spin. A cell counts as relaxed if no force is over 0.15 eV/Å. For the moduli, our DFT code relaxed the atoms of this cell further, to a tolerance of 0.01 eV/Å, in r²SCAN at one k-point, at VASP's volume and with spin treated as in VASP. No atom moved by more than 0.02 Å. Our DFT code then relaxed the atoms again under each of six strains, at ±1%. A cell gives no moduli if an atom then moves by over 0.15 Å. One k-point is coarse for a metal, so a finer mesh could move the moduli either way. The moduli are Voigt's averages, an upper bound. Neighbours are counted within the mean of their solid-angle shells, and their means are over the atoms. The mean bond length averages each kind of bond's median. The formation energy is from the elements' crystals and molecules, whose runs had their own cutoff and k-meshes, with no correction.", "check_against_measurements": {"summary": "Against measurements on amorphous metals, this method's mean error, and its root-mean-square error in a change, were: density 3% high and 9% (31 cases); Young's modulus 9% low and 17% (58 cases, and 2 with no value). Over amorphous materials of all sorts, they were 1% high and 2% for 50 bond lengths, and 1% high and 13% for 53 coordination numbers. No formation energy or thermal conductivity was compared. Magnetisations were compared almost only for alloys rich in Fe, Co and Ni. The spins start parallel, so a dilute alloy can keep a moment here and really be no ferromagnet, as Co₄₅Y₅₅ did, with 0.12 T. Moduli for which DFT relaxed the atoms under strain, as here, weren't compared with measurements. In those that were, a learned potential proposed how the atoms shift, which relaxes them less fully, and so gives stiffer values. So this record's method is probably further below measured moduli, on average, than that comparison shows.", "properties": {"density": {"bar": "missed, with an error in a change of 9%, against a bar of 5.5% and 80% for predicting no change", "least_change_taken_as_resolved": "10%"}, "Young's modulus": {"bar": "unchecked", "least_change_taken_as_resolved": "22%"}}}, "atoms_in_the_cell": {"Al": 18, "Nb": 23, "Ta": 59}, "density_g_per_cm3": 12.325, "youngs_modulus_gpa": 141.53, "mean_coordination": 12.76, "mean_bond_length_angstrom": 2.968, "formation_energy_ev_per_atom": -0.001, "bulk_modulus_gpa": 173.482, "shear_modulus_gpa": 51.879, "failures": [], "structure_from_the_learned_potential": {"cubic_cell_side_angstrom": 12.161, "positions_angstrom": {"Al": [[7.628, 0.831, 10.76], [2.995, 4.118, 1.1], [4.486, 10.605, 5.162], [11.541, 2.919, 6.943], [11.982, 7.648, 0.397], [8.352, 11.311, 2.702], [1.03, 6.453, 7.459], [8.142, 9.015, 1.418], [1.517, 7.58, 5.368], [5.451, 6.871, 7.618], [2.148, 5.996, 3.574], [1.983, 8.348, 11.029], [7.498, 7.891, 9.125], [4.066, 9.204, 0.797], [10.336, 0.911, 1.947], [7.584, 4.512, 7.962], [2.156, 7.192, 1.374], [0.447, 0.463, 5.828]], "Nb": [[9.14, 3.9, 5.597], [6.055, 9.813, 2.971], [0.391, 4.922, 5.399], [1.363, 8.9, 8.347], [6.114, 2.364, 9.107], [10.564, 10.989, 4.617], [4.371, 8.913, 9.565], [4.955, 0.736, 6.794], [6.396, 8.835, 11.601], [4.682, 5.21, 3.231], [11.443, 3.526, 10.035], [7.552, 0.091, 8.077], [10.321, 5.952, 4.391], [1.681, 11.205, 9.936], [6.039, 4.354, 0.937], [10.771, 9.938, 1.689], [4.253, 6.564, 11.933], [10.655, 5.407, 7.529], [11.65, 9.754, 10.732], [7.865, 3.658, 11.016], [7.127, 2.217, 6.304], [9.244, 2.468, 8.675], [3.941, 4.034, 10.568]], "Ta": [[3.564, 8.531, 6.704], [8.915, 8.746, 4.13], [12.093, 0.177, 12.037], [9.417, 3.812, 2.101], [0.41, 1.155, 8.678], [1.824, 2.258, 11.122], [5.988, 0.516, 3.749], [0.482, 12.006, 3.017], [5.99, 8.026, 5.144], [5.265, 11.664, 9.709], [9.849, 6.98, 1.924], [2.18, 1.187, 1.531], [7.434, 11.212, 5.349], [9.947, 2.055, 11.709], [0.043, 2.9, 1.092], [1.43, 10.057, 1.179], [1.568, 4.085, 8.624], [0.061, 8.218, 3.236], [3.114, 6.459, 9.189], [5.775, 7.341, 1.937], [11.987, 6.712, 9.856], [4.622, 2.171, 2.217], [8.856, 1.425, 4.126], [6.283, 5.1, 5.655], [3.313, 1.545, 9.036], [3.356, 5.6, 5.958], [2.679, 11.419, 7.3], [7.938, 10.342, 9.952], [7.709, 6.092, 3.519], [2.037, 3.326, 3.564], [4.567, 3.994, 7.736], [10.212, 11.992, 9.546], [9.219, 11.324, 0.033], [9.515, 8.174, 11.368], [5.954, 9.854, 7.502], [4.571, 2.965, 4.981], [2.883, 0.718, 4.543], [8.902, 9.892, 7.028], [10.589, 5.227, 12.018], [7.761, 6.308, 0.132], [6.061, 5.697, 10.045], [6.936, 3.337, 3.523], [3.627, 11.213, 2.557], [9.185, 5.824, 9.709], [7.61, 1.617, 1.323], [10.243, 8.364, 8.652], [9.916, 0.64, 6.646], [3.481, 8.419, 3.567], [12.151, 5.288, 2.212], [11.776, 10.698, 7.486], [11.565, 2.494, 4.051], [1.344, 5.241, 11.475], [6.184, 11.447, 0.61], [2.205, 2.513, 6.462], [3.423, 11.692, 11.853], [11.151, 8.26, 6.014], [5.074, 1.76, 11.644], [8.395, 6.968, 6.557], [1.545, 10.168, 4.989]]}}, "structure_relaxed_by_dft": {"cubic_cell_side_angstrom": 12.146, "positions_angstrom": {"Al": [[7.613, 0.818, 10.757], [2.992, 4.155, 1.122], [4.481, 10.611, 5.157], [11.525, 2.912, 6.905], [11.997, 7.643, 0.419], [8.325, 11.276, 2.713], [0.974, 6.45, 7.487], [8.07, 8.969, 1.386], [1.486, 7.552, 5.358], [5.419, 6.864, 7.649], [2.193, 5.999, 3.571], [1.999, 8.337, 11.051], [7.525, 7.899, 9.048], [4.062, 9.219, 0.801], [10.302, 0.896, 1.956], [7.602, 4.468, 7.937], [2.22, 7.192, 1.368], [0.451, 0.462, 5.842]], "Nb": [[9.13, 3.873, 5.585], [6.024, 9.8, 2.959], [0.361, 4.982, 5.377], [1.422, 8.903, 8.371], [6.109, 2.323, 9.098], [10.553, 10.979, 4.613], [4.277, 8.943, 9.542], [4.933, 0.747, 6.75], [6.329, 8.845, 11.492], [4.704, 5.184, 3.293], [11.403, 3.543, 10.025], [7.567, 0.126, 8.066], [10.26, 5.903, 4.356], [1.684, 11.189, 9.902], [6.077, 4.321, 0.957], [10.725, 9.926, 1.699], [4.308, 6.613, 11.822], [10.611, 5.356, 7.545], [11.639, 9.723, 10.73], [7.863, 3.623, 11.005], [7.123, 2.221, 6.28], [9.268, 2.443, 8.692], [3.961, 4.026, 10.575]], "Ta": [[3.563, 8.511, 6.643], [8.887, 8.727, 4.117], [12.083, 0.112, 12.06], [9.441, 3.801, 2.114], [0.421, 1.193, 8.62], [1.794, 2.263, 11.079], [5.977, 0.513, 3.768], [0.476, 12.018, 3.029], [6.038, 8.061, 5.166], [5.263, 11.652, 9.655], [9.851, 7.002, 1.916], [2.166, 1.238, 1.494], [7.38, 11.2, 5.353], [9.944, 2.007, 11.68], [0.024, 2.89, 1.095], [1.44, 10.079, 1.179], [1.54, 4.074, 8.632], [0.057, 8.238, 3.218], [3.072, 6.428, 9.214], [5.715, 7.293, 1.919], [11.989, 6.73, 9.9], [4.63, 2.157, 2.197], [8.854, 1.405, 4.153], [6.26, 5.125, 5.665], [3.308, 1.53, 9.025], [3.299, 5.55, 5.982], [2.703, 11.406, 7.287], [7.959, 10.345, 9.915], [7.696, 6.103, 3.492], [2.022, 3.337, 3.583], [4.577, 3.96, 7.739], [10.263, 11.988, 9.563], [9.192, 11.283, 0.04], [9.508, 8.183, 11.365], [5.927, 9.852, 7.493], [4.549, 2.988, 4.961], [2.867, 0.713, 4.538], [8.881, 9.847, 7.009], [10.571, 5.232, 12.012], [7.739, 6.325, 0.148], [6.117, 5.656, 10.007], [6.973, 3.327, 3.527], [3.634, 11.242, 2.541], [9.151, 5.805, 9.71], [7.59, 1.596, 1.312], [10.28, 8.313, 8.638], [9.919, 0.628, 6.655], [3.475, 8.458, 3.57], [0.041, 5.322, 2.196], [11.765, 10.674, 7.498], [11.546, 2.475, 4.027], [1.335, 5.232, 11.464], [6.193, 11.397, 0.605], [2.211, 2.507, 6.463], [3.371, 11.677, 11.823], [11.101, 8.236, 5.978], [5.04, 1.762, 11.628], [8.421, 6.942, 6.538], [1.538, 10.156, 5.006]]}}, "run_times": ["tight r²SCAN relaxation in our DFT code, 6 runs (100 atoms): 45 to 129 s each on 16 vCPUs (AMD EPYC).", "r²SCAN relaxations in our DFT code at a strain of each sign, 31 runs (100 atoms): 70 to 265 s each on 16 vCPUs (AMD EPYC, Intel Xeon)."]}